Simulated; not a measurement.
{"formula": "Cs2(SH)I", "space_group": "P2_1/m", "property": "band gap", "method": {"name": "HSE06, without phonons or spin–orbit coupling, but for the values that name the coupling", "program": "dft", "known_error": "In our tests on crystals other than halides to which it gave 4 to 6 eV, HSE06 missed 14 measured band gaps by 0.4 eV on average, nearly always too narrow, and 28 edges of absorption by as much, either way."}, "notes": ["The change that spin–orbit coupling makes to the gap is from HSE06 made self-consistent with it.", "Coordinates of k are in the reciprocal axes of the conventional cell."], "caution": "The crystal's structure or ground state is in some doubt; see the notes after the results.", "values": {"band_gap_eV": 4.54, "gap_type": "direct", "valence_top_at": "Γ", "conduction_bottom_at": "Γ", "least_direct_gap_eV": 4.54, "band_gap_with_spin_orbit_eV": 4.48, "least_direct_gap_with_spin_orbit_eV": 4.48}, "structure": {"cell": {"a": 7.64, "b": 6.318, "c": 8.42, "beta": 122.58}, "sites": [["Cs", "2e", 0.2318, 0.25, 0.3407], ["Cs", "2e", 0.2602, 0.25, 0.8875], ["H", "2e", 0.7348, 0.25, 0.7248], ["S", "2e", 0.7431, 0.25, 0.8889], ["I", "2e", 0.7578, 0.25, 0.3867]], "relaxed_in": "r²SCAN+rVV10", "starting_structure": "a calculated one, made by putting other elements into a structure from the Materials Project or the Crystallography Open Database and relaxing it with the learned potential PET-OMat"}, "ground_state": {"method": "r²SCAN+rVV10", "program": "dft", "energy_above_hull_meV_per_atom": 17, "band_gap_eV": 3.85, "band_gap_with_spin_orbit_eV": 3.81, "magnetic_order": "none"}, "notes_on_the_results": {"notes": ["The valence bands are as high at the zone-boundary point k = (0, 0.5, 0), to within 0.01 eV.", "The remaining notes are on the crystal's structure and ground state.", "The crystal's relaxation moved far from the starting structure."]}, "run_times": {"this_property": ["HSE06 single point with band energies, 2 runs (10 atoms): 9 s (20 k-points, bands at 7 k-points) and 10 s (18 k-points, bands at 1 k-point) on 16 vCPUs.", "HSE06+SOC single point with band energies (10 atoms, 18 k-points, bands at 1 k-point): 41 s on 16 vCPUs (Intel Xeon Platinum 8375C).", "Together these used 16 vCPU-minutes."]}}